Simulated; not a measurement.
{"step": "Al(CH3)Cl2* → AlCl2* + CH3*", "face": "Ni(111)", "about": "Part of a network of reactions for the thermal atomic layer deposition of Ni on itself. The slab was cut from the crystal at rev-vdW-DF2's lattice (a = 3.497 Å), and is 6.1 Å thick, with its lowest 50% of atoms held. It's a magnet in rev-vdW-DF2, with up to 0.7 μB on an atom, and the learned potentials that proposed its structures take no spin. In rev-vdW-DF2's tests of this slab with Cl, CO and an adatom, a finer k-mesh than the energies' moved an energy of adsorption by up to 0.01 eV (0.8%), a wider cell (where the site was the same) by 0.007 eV (0.4%), and more held layers by 0.01 eV (0.6%), where the percentages are of those energies' mean size. r²SCAN+rVV10 makes the clean slab a stronger magnet than rev-vdW-DF2 does (0.81 μB an atom against 0.65), and can stand apart on it: counted from CH₄ and H₂, it puts a C atom 0.48 eV higher, against at most 0.13 on the pure metals without spin.", "method": "Plane-wave PAW DFT in our DFT code. rev-vdW-DF2 made the structures and vibrations, from starts that learned potentials proposed, and r²SCAN+rVV10, optB88-vdW and RPBE are single points on those structures. optB88-vdW is close kin to rev-vdW-DF2, so their agreement shows little, and RPBE has no dispersion, so it binds large fragments too weakly. A star marks what is adsorbed. Each fragment is alone in its cell on a clean face, where a film that grows is crowded and rough. Energies are electronic, with no zero-point energy unless they say so. The slab is Ni64, with its lowest 32 atoms held, in a cell of 0.85 nm² by 22.5 Å, with a dipole correction. Its k-mesh is 2×2 shifted for structures and 3×3 shifted for energies, which are extrapolated from a Gaussian smearing of 0.2 eV. Each energy had a search for lower electronic states. rev-vdW-DF2's also tested for a magnet, and the other methods have spin only where it found one. Wavenumbers are with the slab held still, so by the reduced mass the stretch of a bond to one of its atoms is too low, by up to about half where that atom is much the lighter. Reactants and products are each at their lowest found, and apart, from runs that aren't among those timed here. Free molecules and solids were relaxed in rev-vdW-DF2 too, in cells and meshes of their own, and each method has one cutoff for them and the slab. Atoms count as bonded within 1.22 times the sum of their covalent radii plus 0.1 Å, and hollows of different stacking aren't told apart.", "search": "The learned potential PET-MAD began 18 scans and 40 guesses with the bonds half made, and refined the lowest, which it also tried at 24 other places. Another learned potential climbed from 32 copies of the lowest tops. DFT tried 2 of the lowest paths, and a lower one may exist. Moves between sites and conformers are taken to be faster than the step. One calculator jumped between all these structures, which is the likely cause of any warning on its trajectory's energy.", "known_errors": ["Against 15 barriers of small molecules on Ru, Rh, Ir and NiAl, derived from measurements (three are those of functionals that match molecular beams, one of them RPBE), the mean absolute error was 0.41 eV (46% of the mean size) in rev-vdW-DF2, 0.50 (55%) in r²SCAN+rVV10, 0.35 (39%) in optB88-vdW and 0.16 (18%) in RPBE. On average rev-vdW-DF2 put the 7 from the gas 0.56 eV (77%) too low, the 5 splittings on the surface 0.29 eV (31%) too low and the 3 recombinations 0.28 eV (22%) too high. In rev-vdW-DF2, 29 differences between them of over 0.2 eV (0.87 on average) were 58% off, and 86% had the right sign. So rev-vdW-DF2 missed our pass mark (0.2 eV and 25%, with differences under 50% off and 85% right in sign). RPBE met it. Trends between faces are barely tested. No measured case had a halogen, a precursor or a large ligand, or was on Mo or a silicide.", "In all 26 whole reactions that were checked against tabulated enthalpies (of metal halides, carbonyls and RuO₄), all four methods put the way from the gaseous precursor to the film too far uphill, by a mean 1.6 to 1.9 eV a molecule (47% to 57% of the mean size). Their spread doesn't show this error, and how it's shared among the steps is unknown.", "A random 162 steps were searched again on PET-MAD alone, about three times as hard and from another seed. In rev-vdW-DF2 its top was over 0.1 eV lower (about 14% of a typical barrier) in 24, and that much higher in 11. Only 10 of the lower ones were converged saddles that lead to the products, and those were at most 0.5 eV lower.", "As a test of the program alone, VASP made r²SCAN+rVV10 single points on the same structures for 1099 steps of smaller fragments without spin. Its barriers differed from our DFT code's by a mean 0.004 eV (0.6% of their mean size), and by at most 0.03."], "outcome": "On the lowest proposed path DFT found no saddle, and its start relaxed straight to the products. The top is no stationary point: DFT relaxed it with its reacting coordinates held where PET-MAD's path was highest, and with springs on any other bond within the adsorbate that was about to part.", "top_above_the_reactants_eV": {"optB88-vdW": 0.27, "RPBE": 0.27}, "top_above_the_free_molecule_eV": {"r²SCAN+rVV10": -1.95, "optB88-vdW": -1.5, "RPBE": -0.25, "signs": "agree"}, "reaction_energy_eV": {"rev-vdW-DF2": -0.08, "r²SCAN+rVV10": 0.01, "optB88-vdW": -0.03, "RPBE": -0.07, "range": "0.09 eV, of values near zero (0.09 eV without RPBE)", "signs": "too near zero to tell"}, "rates": {"about": "By transition-state theory, at kT/h over the highest in free energy of the top and the two sides, with no tunnelling, diffusion or count of equivalent paths. Where two fragments meet, a constant is per site, and is to be multiplied by both coverages. The adsorbate's atoms vibrate harmonically on a rigid slab, with imaginary modes and those under 50 cm⁻¹ raised to that, which understates the entropy of what is loosely bound.", "°C": [200, 300, 400], "forward": {"rev-vdW-DF2_zero_point_change_to_the_top_eV": -0.04, "rev-vdW-DF2_prefactor_over_the_top_at_300_°C_per_s": "6.4e+11", "log10_rate_constant_per_s": {"rev-vdW-DF2": [9.8, 10.1, 10.4], "r²SCAN+rVV10": [9.7, 10.1, 10.3], "optB88-vdW": [9.4, 9.8, 10.1], "RPBE": [9.4, 9.8, 10.1], "range": [0.4, 0.3, 0.3], "range_without_RPBE": [0.4, 0.3, 0.3]}}, "backward": {"rev-vdW-DF2_zero_point_change_to_the_top_eV": 0.01, "rev-vdW-DF2_prefactor_over_the_top_at_300_°C_per_s": "2.5e+12", "log10_rate_constant_per_s": {"rev-vdW-DF2": [9.0, 9.6, 10.0], "r²SCAN+rVV10": [10.0, 10.4, 10.7], "optB88-vdW": [9.2, 9.7, 10.1], "RPBE": [8.7, 9.3, 9.8], "range": [1.3, 1.1, 0.9], "range_without_RPBE": [1.0, 0.8, 0.7]}}, "from_the_gas": {"about": "Of an ideal gas that is trapped at every collision, and then either leaves or takes this step, on 15 sites a nm².", "collisions_per_site_and_s_at_10_Pa": [7600.0, 6900.0, 6400.0], "log10_chance_per_collision": {"rev-vdW-DF2": [0.0, 0.0, 0.0], "r²SCAN+rVV10": [0.0, 0.0, 0.0], "optB88-vdW": [0.0, 0.0, 0.0], "RPBE": [-2.6, -3.0, -3.2], "range": [2.6, 3.0, 3.2], "range_without_RPBE": [0.0, 0.0, 0.0]}}}, "in_rev-vdW-DF2": {"apart": {"Al(CH3)Cl2*": "Al to 3 Ni; Cl to 1 Ni; Cl to 3 Ni", "AlCl2*": "Al to 4 Ni; Cl to 1 Ni", "CH3*": "C to 3 Ni"}, "along_the_path": {"top": {"eV_against_the_top_on_the_structures_mesh": 0.0, "parting_Al1–C2_Å": 2.85, "bonded": "Al to 4 Ni; C to 2 Ni; H to 1 Ni; Cl to 1 Ni"}, "after": {"eV_against_the_top_on_the_structures_mesh": 0.0, "parting_Al1–C2_Å": 2.86, "bonded": "Al to 3 Ni; C to 2 Ni; H to 1 Ni; Cl to 1 Ni"}}, "at_the_top": {"bonds_to_the_slab_Å": {"Al1–Ni(s)": [2.27, 2.41, 2.78, 2.97], "C2–Ni(s)": [2.05, 2.1], "H3–Ni(s)": [1.76], "Cl6–Ni(s)": [2.39]}, "own_bonds_Å": {"C2–H3": 1.15, "C2–H4": 1.11, "C2–H5": 1.11, "Al1–Cl6": 2.24, "Al1–Cl7": 2.11}, "bader_charge_e": 0.29, "bader_charges_e": {"Al1": 2.07, "C2": -0.37, "H3": 0.01, "H4": 0.04, "H5": 0.04, "Cl6": -0.7, "Cl7": -0.79}, "work_function_eV": {"clean": 5.33, "with_it": 5.43}, "d_band_centre_of_the_bonded_atoms_when_clean_eV": -1.46, "moment_of_the_cell_μB": {"clean": 41.45, "with_it": 40.39}, "largest_move_of_a_slab_atom_Å": 0.14, "wavenumbers_cm-1": "35i 30 58 70 77 138 152 217 232 323 364 374 531 558 720 1243 1280 1409 2402 2846 2900", "structure_Å": "Al1 0.00 0.00 1.97; C2 0.95 2.68 1.71; H3 1.73 3.52 1.80; H4 0.02 3.13 2.13; H5 1.34 2.00 2.49; Cl6 2.00 -0.85 2.52; Cl7 -1.10 0.47 3.71; Ni(s) -0.59 -0.83 -0.07; Ni(s) -1.80 1.32 0.01; Ni(s) 1.93 -0.80 0.13; Ni(s) 0.68 1.40 0.12; Ni(s) 1.95 3.50 0.05"}}, "notes": ["No barrier was sought between the gas and its adsorbed state."], "run_times": ["a search for a fragment's poses with the learned potential PET-MAD (71 atoms): 1,153 s on 16 vCPUs (Intel Xeon).", "a search for a step's saddles with the learned potential PET-MAD (71 atoms): 1,916 s on 16 vCPUs (AMD EPYC).", "rev-vdW-DF2 search for a saddle and its ends in our DFT code, with the learned potential PET-MAD choosing the steps (71 atoms): 2,259 s on 16 vCPUs (Intel Xeon).", "rev-vdW-DF2 relaxation of a slab in our DFT code (64 atoms): 78 s on 16 vCPUs (AMD EPYC).", "rev-vdW-DF2 single point on a slab in our DFT code, with a search for lower electronic states, 3 runs (64 to 71 atoms): 145 to 173 s each on 16 vCPUs (AMD EPYC, Intel Xeon).", "r²SCAN+rVV10 single point on a slab in our DFT code, with a search for lower electronic states, 2 runs (64 to 71 atoms): 400 to 550 s each on 16 vCPUs (AMD EPYC, Intel Xeon).", "optB88-vdW single point on a slab in our DFT code, with a search for lower electronic states, 2 runs (64 to 71 atoms): 158 to 179 s each on 16 vCPUs (AMD EPYC).", "RPBE single point on a slab in our DFT code, with a search for lower electronic states, 2 runs (64 to 71 atoms): 140 to 316 s each on 16 vCPUs (Intel Xeon).", "searches for saddles and their ends with a learned potential, and not DFT (71 atoms): 23 s on one shared H100.", "rev-vdW-DF2 force constants of an adsorbate by finite differences in our DFT code, 2 runs (71 atoms): 559 to 976 s each on 16 vCPUs (AMD EPYC, Intel Xeon)."]}